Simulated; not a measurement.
{"formula": "Y4Pd3Pt", "space_group": "Pmm2", "property": "electric field gradients and quadrupole couplings", "method": {"name": "r²SCAN", "program": "our DFT code", "known_error": "These runs use's own PAW data, which differ from the ground state's."}, "notes": ["The gradients are for atoms at rest. Vzz is the tensor's principal value of largest size. A coupling is the size of eQVzz/h, for the isotope's tabulated quadrupole moment Q (Stone, IAEA, INDC(NDS)-0833, 2021). A site's number counts its element's sites in the structure's order.", "Spin–orbit coupling is left out, which can move the gradients at and beside Pt. In our tests it moved some heavy elements' by next to nothing, and Bi's in Bi₂Se₃ by over half.", "We haven't compared a gradient at Pt with measurement, so the known error doesn't cover it."], "caution": "Some of these results are doubtful; see the notes after them.", "values": {"sites": {"Y1": {"Vzz_1e21_V_per_m2": 3.26, "asymmetry": 0.19}, "Y2": {"Vzz_1e21_V_per_m2": -0.24, "asymmetry": 0.24}, "Y3": {"Vzz_1e21_V_per_m2": 0.8, "asymmetry": 0.89}, "Y4": {"Vzz_1e21_V_per_m2": -0.69, "asymmetry": 0.13}, "Pd1": {"Vzz_1e21_V_per_m2": -7.19, "asymmetry": 0.27, "isotope": "105Pd", "quadrupole_coupling_size_MHz": 115, "highest_NQR_line_MHz": 34.0}, "Pd2": {"Vzz_1e21_V_per_m2": -5.95, "asymmetry": 0.48, "isotope": "105Pd", "quadrupole_coupling_size_MHz": 94.9, "highest_NQR_line_MHz": 27.3}, "Pd3": {"Vzz_1e21_V_per_m2": -6.91, "asymmetry": 0.35, "isotope": "105Pd", "quadrupole_coupling_size_MHz": 110, "highest_NQR_line_MHz": 32.3}, "Pt": {"Vzz_1e21_V_per_m2": -17.4, "asymmetry": 0.31, "Vzz_axis": "along b"}}}, "structure": {"cell": {"a": 3.757, "b": 4.53, "c": 10.465}, "sites": [["Y", "1a", 0, 0, 0], ["Y", "1b", 0, 0.5, 0.2718], ["Y", "1c", 0.5, 0, 0.5001], ["Y", "1d", 0.5, 0.5, 0.7774], ["Pd", "1a", 0, 0, 0.7209], ["Pd", "1b", 0, 0.5, 0.5522], ["Pd", "1c", 0.5, 0, 0.225], ["Pt", "1d", 0.5, 0.5, 0.0516]], "relaxed_in": "r²SCAN", "starting_structure": "a calculated one from the Alexandria database"}, "ground_state": {"method": "r²SCAN", "program": "our DFT code", "energy_above_hull_meV_per_atom": 2, "magnetic_order": "none"}, "notes_on_the_results": {"notes": ["By Löwdin's projections in our DFT code, Pt's d orbitals hold 9.06 electrons, and dxy + dx²−y² − (dxz + dyz)/2 − dz² is +0.02, with z along the axis of Vzz. These counts move charge from anions to cations, so they compare only between sites with like neighbours, and to about 0.03 electron. A positive imbalance makes Vzz more positive, but uneven p orbitals, which aren't counted, often outweigh it.", "The gradient at Pd1, Pd2, Pd3 and Pt is what is left of large parts that cancel. In our repeats of gradients over 0.3 × 10²¹ V/m² that passed our other checks, our DFT code's and VASP's sizes differed by over a quarter at 3 of 36 sites of Pd.", "At Y1, Y2, Y3, Y4, Pd1, Pd2 and Pd3, a coarser mesh of k-points may change the gradient by up to a quarter, or by 0.04 × 10²¹ V/m² where it is small.", "Where the asymmetry is near 1, Vzz's sign and axis say little."]}, "run_times": {"this_property": ["Our DFT code, r²SCAN single point with electric field gradients (8 atoms, 2,244 k-points): 3.1 min on 4 vCPUs (Intel Xeon).", "Our DFT code, r²SCAN single point with electric field gradients on a coarser k-mesh as a check (8 atoms, 1,080 k-points): 60 s on 4 vCPUs (Intel Xeon).", "Our DFT code, r²SCAN single point (8 atoms, 480 k-points): 40 s on 4 vCPUs (AMD EPYC).", "Together these used 19 vCPU-minutes."]}}